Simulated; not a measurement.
{"formula": "Ho3(SeO3)4F", "space_group": "P6_3mc", "property": "lattice thermal conductivity", "of": {"temperature_K": 300}, "method": {"name": "the phonons' Boltzmann equation by relaxation times, with three-phonon and isotope scattering, and wave-like tunnelling between branches, on forces from r²SCAN", "program": "Our DFT code and phono3py 4.13, with our own scripts for the force constants", "known_error": "In our tests near 300 K, some in PBEsol, crystals that were too anharmonic for this method or had imaginary modes came out at 0.3 to 4 times the measured value."}, "notes": ["The crystal is taken as perfectly ordered, and any mixing of its elements on one kind of site, as in a solid solution, would usually lower the conductivity, and greatly if their masses differ widely.", "Our tests of these vibrations against measurement had no crystal with a partly filled 4f shell in the core.", "The remaining notes are on the crystal's structure and ground state.", "Ho is calculated as trivalent, with its 4f electrons held in the core, so their moment and levels are left out. Its PAW file is pslibrary's, regenerated with an added f projector that was set by agreement with VASP.", "The gap in r²SCAN is usually too narrow, but the 4f levels that are left out, above all Pr's and Tb's, can really lie inside a wide gap, and make the real one narrower still."], "caution": "Some of these results are doubtful; see the notes after them.", "structure": {"cell": {"a": 10.316, "c": 6.732}, "sites": [["Ho", "6c", 0.4616, 0.5384, 0], ["Se", "2b", "1/3", "2/3", 0.4367], ["Se", "6c", 0.1551, 0.8449, 0.7702], ["O", "6c", 0.1843, 0.8157, 0.0103], ["O", "6c", 0.4188, 0.5812, 0.3223], ["O", "12d", 0.0809, 0.4163, 0.6967], ["F", "2b", "1/3", "2/3", 0.9509]], "relaxed_in": "r²SCAN", "starting_structure": "a calculated one from the Materials Project"}, "values": {"conductivity_W_per_m_K": null}, "ground_state": {"method": "r²SCAN", "program": "our DFT code", "energy_above_hull_meV_per_atom": 0, "magnetic_order_without_4f_moments": "none"}, "notes_on_the_results": {"notes": ["The conductivity isn't settled, since the fitted force constants give imaginary phonons, among them one of 6i cm⁻¹ at Γ, moving the atoms mostly perpendicular to c, with 41% of its kinetic energy on Ho, 35% on Se (35% on Se2) and 23% on O (15% on O3), which may be the fit's error or a real instability.", "With the imaginary modes simply left out, phono3py gives 1.5 W/(m K) at 300 K, as a mean over directions, with principal values from 1.2 to 2.1. That is by relaxation times and tunnelling, and without four-phonon scattering. It may be far off, and counts as no value. In our test in DFT, five real crystals with modes of up to 110i cm⁻¹ came out at 0.3 to 1.9 times their measured conductivities.", "The 4f levels that are held in the core, which scatter phonons in a real crystal, are left out. An element's sites are numbered in the order in which the structure lists them.", "Its harmonic spectrum, by frozen waves, leaves it unsettled whether any mode is imaginary. The lowest came out at 6i cm⁻¹ at Γ."]}, "run_times": {"this_property": ["Drawing of randomly displaced supercells: 3 s on 4 vCPUs (AMD EPYC).", "Our DFT code, r²SCAN single point, 40 runs: from 15 s (120 atoms, 2 k-points) to 51 s (200 atoms, 2 k-points) on 16 vCPUs (AMD EPYC), summing to 18 min.", "Our DFT code, r²SCAN DFPT permittivity and Born charges with their ground state (40 atoms, 36 k-points): 7.4 min on 16 vCPUs (AMD EPYC).", "phono3py, harmonic phonons, after a fit of force constants to given forces (40 atoms, 175 q-points): 3.6 min on 16 vCPUs (AMD EPYC).", "phono3py, phonon Boltzmann transport by relaxation times with three-phonon scattering, after a fit of force constants to given forces (40 atoms, 175 q-points): 6.6 min on 16 vCPUs (AMD EPYC).", "Together these used 9.4 vCPU-hours."]}}